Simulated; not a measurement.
{"formula": "AgZn2AlO4", "space_group": "I-42m", "property": "relaxed structure and formation energy", "method": {"name": "r²SCAN", "program": "dft", "known_error": "On oxides and halides in our tests, it missed measured formation enthalpies by 0.07 eV per atom and volumes by 1% on average. Its competing phases and elements may have used one too. Put on one zero, their energies agreed within 0.13 meV per atom in nine of ten, but about one magnetic run in fifty ended in another state."}, "notes": ["A learned potential took the relaxation's first steps, and DFT finished it. No distortion of lower symmetry was looked for, except any that an order of spins or orbitals brings, so the crystal may be unstable against one.", "The hull is built from a list of measured and predicted phases of these elements, in the same method. Most of those were relaxed by a learned potential and then loosely by DFT, which in a few left the potential's cell as it was.", "In our tests the cohesive energies of 22 transition metals missed by 0.4 eV per atom on average, and a compound carries its elements' errors in proportion.", "The formation energy is relative to fcc Ag, hcp Zn, fcc Al and O₂ molecules.", "Our list of phases has no other structure of this formula, so none was compared.", "r²SCAN puts Cu's and Ag's filled d levels too high, so such a compound's gap is typically 0.8 to 1.5 eV too narrow, and can close."], "structure": {"cell": {"a": 4.816, "c": 8.355}, "sites": [["Ag", "2a", 0, 0, 0], ["Zn", "4d", 0, 0.5, 0.25], ["Al", "2b", 0, 0, 0.5], ["O", "8i", 0.2025, 0.2025, 0.3679]], "relaxed_in": "r²SCAN", "before_relaxation": {"source": "a calculated one from the Alexandria database", "space_group": "I-42m", "cell": {"a": 4.865, "c": 8.559}, "sites": [["Ag", "2a", 0, 0, 0], ["Zn", "4d", 0, 0.5, 0.25], ["Al", "2b", 0, 0, 0.5], ["O", "8i", 0.2021, 0.2021, 0.369]]}}, "values": {"formation_energy_eV_per_atom": -1.818, "energy_above_hull_meV_per_atom": 91, "cohesive_energy_eV_per_atom": 4.41, "band_gap_eV": 0.77, "gap_is_direct": false, "least_direct_gap_eV": 1.21, "density_g_per_cm3": 5.65, "volume_Å3_per_atom": 12.11, "magnetic_order": "none", "dimensions_of_bonding": 3, "is_polar": false, "nearest_neighbours_Å": {"Al–O": 1.77, "Zn–O": 1.99, "Ag–O": 2.31}, "neighbours": {"Ag": "4 O at 2.31 Å [AgO₄ tetrahedron, angles 103 to 123°]", "Zn": "4 O at 1.99 Å [ZnO₄ tetrahedron, angles 104 to 121°]", "Al": "4 O at 1.77 Å [AlO₄ tetrahedron, angles 103 to 113°]", "O": "1 Al at 1.77 Å, 2 Zn at 1.99 Å and 1 Ag at 2.31 Å"}, "shortest_distances_of_other_pairs_Å": {"Ag–Zn": 3.19, "Zn–Al": 3.19, "Ag–Al": 3.41, "Zn–Zn": 3.41}, "lowest_mixture_of_other_formulas": [{"formula": "ZnO", "space_group": "P6_3mc", "share_of_atoms": 0.5, "formation_energy_eV_per_atom": -1.636, "structure_is_from": "the Materials Project"}, {"formula": "AgAlO2", "space_group": "P6_3/mmc", "share_of_atoms": 0.5, "formation_energy_eV_per_atom": -2.182, "structure_is_from": "the Materials Project"}], "energy_above_that_mixture_meV_per_atom": 91}, "notes_on_the_results": {"notes": ["Through its 4 O, Ag shares corners with 8 Zn and 4 Al. Through its 4 O, Zn shares corners with 4 Ag, 4 Zn (Zn–O–Zn 117°) and 4 Al. Through its 4 O, Al shares corners with 4 Ag and 8 Zn.", "No moments survive from a start with parallel spins.", "The band gap is indirect, from a point near k = (0.63, 0, 0) to Γ. The least direct gap lies at Γ. Here k is in the reciprocal axes of the conventional cell."]}, "run_times": {"relaxation_and_ground_state": ["The learned potential PET-MAD, first guess at the structure, which DFT may not use (8 atoms): 21 s on 4 vCPUs (Intel Xeon).", "r²SCAN single point, 3 runs (8 atoms): from 7 s (432 k-points) to 20 s (8×8×8 k-mesh) on 4 vCPUs, summing to 37 s.", "r²SCAN relaxation (8 atoms, 200 k-points, 5 steps): 11 s on 4 vCPUs (Intel Xeon 6975P-C).", "r²SCAN single point with band energies, 2 runs (8 atoms, 245 k-points): 7 s (bands at 10 k-points) and 14 s (bands at 115 k-points) on 4 vCPUs (Intel Xeon 6975P-C).", "Together these used 6.0 vCPU-minutes."]}}